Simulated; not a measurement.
{"series": "Defects on Be's site in BeO, at a charge of +3, as scatterers of heat", "what_changes": "the guest", "about": "These values are gathered from the members' own records, and the series may have further members that aren't given here. A pair of members is compared in the methods that have both. The methods disagree on it if two put it in opposite orders, each by more than any stated margin, and it's otherwise too close to tell if one is within that margin. Signs are counted likewise. A percentage is null where the mean size is within the margin. Agreement between methods doesn't show that they're right.", "quantities": [{"quantity": "the thermal resistivity that 1e20 defects per cm³ add at 300 K, in m K/kW", "methods_and_checks": ["Each value is from VASP's force constants in that method, our T-matrix for one defect, and phono3py's Boltzmann equation, with our own sum over the three lowest branches. HSE06 and PBEsol take part of their force constants from r²SCAN, so the three aren't independent. Scattering by free carriers is left out, and for dopants that give them the measured added resistivity is typically four times r²SCAN's. For other impurities r²SCAN's is typically off by a factor of 1.6, either way. Both missed our pass mark of 1.5. Defects nearly always lower the conductivity, so the tally of signs says little here."], "members": [{"member": "P", "note": "It's rough in HSE06 and PBEsol, for a reason that its own record gives.", "r²SCAN": 4.41, "HSE06": 4.3, "PBEsol": 4.11}, {"member": "Sb", "r²SCAN": 7.11}]}, {"quantity": "the fall in the conductivity, as a mean over directions, at 300 K with 1e20 defects per cm³, in per cent", "methods_and_checks": ["Each value is from VASP's force constants in that method, our T-matrix for one defect, and phono3py's Boltzmann equation, with our own sum over the three lowest branches. HSE06 and PBEsol take part of their force constants from r²SCAN, so the three aren't independent. Scattering by free carriers is left out, and for dopants that give them the measured added resistivity is typically four times r²SCAN's. For other impurities r²SCAN's is typically off by a factor of 1.6, either way. Both missed our pass mark of 1.5. Defects nearly always lower the conductivity, so the tally of signs says little here."], "members": [{"member": "P", "note": "It's rough in HSE06 and PBEsol, for a reason that its own record gives.", "r²SCAN": 60.6, "HSE06": 61.9, "PBEsol": 60.1}, {"member": "Sb", "r²SCAN": 71.2}]}, {"quantity": "the guest's mean stiffness against being moved alone, as a change in per cent from that of the atom that it replaces", "methods_and_checks": ["Each value is from VASP's force constants in that method, our T-matrix for one defect, and phono3py's Boltzmann equation, with our own sum over the three lowest branches. HSE06 and PBEsol take part of their force constants from r²SCAN, so the three aren't independent. Scattering by free carriers is left out, and for dopants that give them the measured added resistivity is typically four times r²SCAN's. For other impurities r²SCAN's is typically off by a factor of 1.6, either way. Both missed our pass mark of 1.5."], "members": [{"member": "P", "note": "It's rough in HSE06 and PBEsol, for a reason that its own record gives.", "r²SCAN": 281.0, "HSE06": 272.0, "PBEsol": 254.0}, {"member": "Sb", "r²SCAN": 196.0}]}]}